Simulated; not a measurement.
{"series": "Loss of X from HfX3 as a radical, in the gas", "what_changes": "the ligand X", "about": "These values are gathered from the members' own records, and the series may have further members that aren't given here. A pair of members is compared in the methods that have both. The methods disagree on it if two put it in opposite orders, each by more than any stated margin, and it's otherwise too close to tell if one is within that margin. Signs are counted likewise. A percentage is null where the mean size is within the margin. Agreement between methods doesn't show that they're right.", "quantities": [{"quantity": "the reaction's enthalpy at 298 K, in kJ/mol", "methods_and_checks": ["Single points, in Gaussian bases, on PBE0-D3(BJ) structures, with shared vibrational and spin–orbit terms. CCSD(T) is in a triple-zeta basis, with MP2's correction to quadruple zeta. A member may never have been made. The check that follows covers only the members that are marked as within it. On 30 measured transition metals' bond enthalpies (nearly all to F, Cl or methyl, and none of them to Zr or Hf), ωB97M-V is off by a mean of 18 kJ/mol (4.8%), and passes the marks that were set beforehand."], "members": [{"member": "HfH3 (X = H)", "note": "In ωB97M-V, HfH2 is a mixture of spins (⟨S²⟩ is 0.37, against 0.00 for a pure singlet), and its energy isn't corrected for that.", "ωB97M-V": 310.1, "PBE0-D3(BJ)": 307.1, "r²SCAN-D4": 314.1, "ωB97M(2)": 315.2, "CCSD(T)": 301.5}, {"member": "HfMe3 (X = Me)", "ωB97M-V": 300.6, "PBE0-D3(BJ)": 307.3, "r²SCAN-D4": 304.3, "ωB97M(2)": 307.6, "CCSD(T)": 288.4}, {"member": "HfEt3 (X = Et)", "ωB97M-V": 269.9, "PBE0-D3(BJ)": 277.8, "r²SCAN-D4": 274.7, "ωB97M(2)": 279.6, "CCSD(T)": 263.2}, {"member": "HfF3 (X = F)", "ωB97M-V": 638.0, "PBE0-D3(BJ)": 649.1, "r²SCAN-D4": 673.1, "ωB97M(2)": 643.0, "CCSD(T)": 641.5}, {"member": "HfCl3 (X = Cl)", "note": "In ωB97M-V, HfCl2 is a mixture of spins (⟨S²⟩ is 0.19, against 0.00 for a pure singlet), and its energy isn't corrected for that.", "ωB97M-V": 490.7, "PBE0-D3(BJ)": 507.9, "r²SCAN-D4": 524.2, "ωB97M(2)": 498.9, "CCSD(T)": 487.8}, {"member": "HfBr3 (X = Br)", "note": "In ωB97M-V, HfBr2 is a mixture of spins (⟨S²⟩ is 0.24, against 0.00 for a pure singlet), and its energy isn't corrected for that.", "ωB97M-V": 412.7, "PBE0-D3(BJ)": 440.0, "r²SCAN-D4": 455.7, "ωB97M(2)": 434.3, "CCSD(T)": 425.1}, {"member": "HfI3 (X = I)", "note": "In ωB97M-V, HfI2 is a mixture of spins (⟨S²⟩ is 0.33, against 0.00 for a pure singlet), and its energy isn't corrected for that.", "ωB97M-V": 329.8, "PBE0-D3(BJ)": 358.7, "r²SCAN-D4": 367.5, "ωB97M(2)": 356.4, "CCSD(T)": 346.7}, {"member": "Hf(NMe2)3 (X = NMe2, dimethylamido)", "ωB97M-V": 347.0, "PBE0-D3(BJ)": 356.1, "r²SCAN-D4": 358.3, "ωB97M(2)": 358.8, "CCSD(T)": 352.0}, {"member": "Hf(OH)3 (X = OH, hydroxo)", "ωB97M-V": 510.0, "PBE0-D3(BJ)": 521.4, "r²SCAN-D4": 541.4, "ωB97M(2)": 518.5, "CCSD(T)": 515.3}], "agreement": {"margin": 4.0, "all methods": {"on_each_member's_sign": {"agree": 9, "disagree": 0}, "on_each_pair's_order": {"agree": 34, "disagree": 1, "too_close_to_tell": 1}}, "PBE0-D3(BJ) against ωB97M-V": {"on_each_member's_sign": {"agree": 9, "disagree": 0}, "on_each_pair's_order": {"agree": 34, "disagree": 0, "too_close_to_tell": 2}, "mean_difference": 13.0, "mean_absolute_difference_as_percent_of_the_mean_size": 3.4, "mean_absolute_difference_in_changes_between_members_as_percent_of_their_mean_size": 8.3}, "r²SCAN-D4 against ωB97M-V": {"on_each_member's_sign": {"agree": 9, "disagree": 0}, "on_each_pair's_order": {"agree": 35, "disagree": 1}, "mean_difference": 22.7, "mean_absolute_difference_as_percent_of_the_mean_size": 5.7, "mean_absolute_difference_in_changes_between_members_as_percent_of_their_mean_size": 13.4}, "ωB97M(2) against ωB97M-V": {"on_each_member's_sign": {"agree": 9, "disagree": 0}, "on_each_pair's_order": {"agree": 35, "disagree": 0, "too_close_to_tell": 1}, "mean_difference": 11.5, "mean_absolute_difference_as_percent_of_the_mean_size": 2.9, "mean_absolute_difference_in_changes_between_members_as_percent_of_their_mean_size": 5.8}, "CCSD(T) against ωB97M-V": {"on_each_member's_sign": {"agree": 9, "disagree": 0}, "on_each_pair's_order": {"agree": 36, "disagree": 0}, "mean_difference": 1.41, "mean_absolute_difference_as_percent_of_the_mean_size": 2.0, "mean_absolute_difference_in_changes_between_members_as_percent_of_their_mean_size": 8.3}}}, {"quantity": "the length of the bond that breaks, in Å", "methods_and_checks": ["Relaxed in PBE0-D3(BJ), in the DFT code. On 33 measured gas-phase bond lengths, PBE0-D3(BJ) is off by a mean of 0.009 Å (0.5%), and passes the marks that were set beforehand."], "members": [{"member": "HfH3 (X = H)", "PBE0-D3(BJ)": 1.845}, {"member": "HfMe3 (X = Me)", "PBE0-D3(BJ)": 2.186}, {"member": "HfEt3 (X = Et)", "PBE0-D3(BJ)": 2.184}, {"member": "HfF3 (X = F)", "PBE0-D3(BJ)": 1.89}, {"member": "HfCl3 (X = Cl)", "PBE0-D3(BJ)": 2.307}, {"member": "HfBr3 (X = Br)", "PBE0-D3(BJ)": 2.453}, {"member": "HfI3 (X = I)", "PBE0-D3(BJ)": 2.666}, {"member": "Hf(NMe2)3 (X = NMe2, dimethylamido)", "PBE0-D3(BJ)": 2.024}, {"member": "Hf(OH)3 (X = OH, hydroxo)", "PBE0-D3(BJ)": 1.916}]}]}